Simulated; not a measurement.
{"material": "Hf on InAs(110)", "family": "semiconductors under one contact", "design": {"semiconductor": "InAs", "face": "(110)", "contact": "Hf"}, "name": "Hf on InAs(110)", "semiconductor": "InAs", "semiconductor_face": "(110)", "contact": "Hf", "contact_structure": "hcp", "contact_space_group": "P6_3/mmc", "spin": "none, so any magnetic order is left out", "terminating_element": null, "segregated_element": null, "method": "Periodic cells of alternating semiconductor and contact, each with two interfaces and its own orientation of the contact, which takes the strain. The learned potential PET-MAD chose each cell's endings and arrangement. Our DFT code then relaxed all but the semiconductor's middle in r²SCAN (PAW, 480 eV). A barrier joins r²SCAN's Fermi level to the bulk's HSE06 band edges through the electrostatic potential in that middle, with spin–orbit coupling in the valence edge. It and the interface energy are means of the cell's two interfaces. The interface energy is against the bulk semiconductor and the strained contact, whose strain energy is the learned potential's, at the chemical potentials given, which are in the middle of any range that is left free, and against the pure element for any added atoms. That with no reservoir has each cell at the potentials that favour it least, of those that the two crystals allow. A relaxation has settled once its forces are under 0.12 eV/Å and the next step promises under 0.03 eV, or once they are under 0.35 eV/Å and two steps have gained under 0.03 eV.", "check_against_measurements": {"summary": "The calculated electron barriers were compared with 84 published values, for cleanly laid metals and a few silicides on 16 semiconductors, and their difference between two semiconductors under one contact was 0.42 eV off (root mean square), or 0.38 eV without two partly finished cases. Diamond, SiC, GaN and ZnO were then set aside, as their barriers had been 0.6 to 1.2 eV off in separate checks of changing the contact, and on the other eleven it was 0.30 eV off, against 0.58 eV for predicting none, with barriers that were 0.16 eV too low on average, and nearly 0.4 eV on ZnS, ZnTe and CdTe. The difference between two contacts on one III–V crystal was worse than predicting none, and so was that between two nitrides or other such compounds on Si or Ge. On Ge, counting a later comparison, six of the seven contacts that were calculated under 0.35 eV measure 0.49 to 0.60. The ordered alloys, InAs, GaSb, AlSb, AlP, BP, BAs, BeTe, CdSe, the polar faces of CdS, compound contacts on any of these but Si and Ge, hole barriers, interface energies and the effect of changing the face are unchecked.", "properties": {"electron barrier": {"bar": "missed, with an error in a change of 0.42 eV, against a bar of 0.40 and 1.50 for predicting no change, once two partly finished cases are counted", "least_change_taken_as_resolved": "0.45 eV"}}, "failed": {"a barrier's change between two contacts on one III–V crystal": "an error in a change of 0.22 eV, against a bar of 0.40 and 0.17 for predicting no change", "a barrier's change between two nitrides or other such compounds on Si or Ge": "an error in a change of 0.36 eV, against a bar of 0.40 and 0.26 for predicting no change"}}, "notes": ["arsenic's chemical potential is against its layers as r²SCAN relaxed them, which lie much further apart than in grey arsenic", "every interface is clean and at 0 K; the search lets the outer 3 to 4 Å of each crystal mix, which for a reactive metal can take up most or all of the contact, as that may be only 11 Å thick", "the search is short and can miss the lowest arrangement, and the barriers have no image lowering or band bending", "the k-mesh is shifted to leave out the zone's centre, so states at a band's very edge aren't sampled; a negative barrier means that the Fermi level lies in the band, and its size is rough", "VASP supplied the band edges' small steps from the k-mesh to the true extrema, and the spin–orbit shift"], "caution": "Some of these results are doubtful; see the notes after them.", "electron_barrier_eV": -0.42, "hole_barrier_eV": 0.67, "hse06_band_gap_eV": 0.25, "interface_energy_J_per_m2": -0.35, "interface_energy_with_no_reservoir_J_per_m2": -0.2, "values_are": "means over the cells", "cells_without_a_result": 0, "barrier_standard_error_eV": 0.1, "barrier_standard_error_is": "from the 0.14 eV by which such a contact's cells usually scatter", "chemical_potentials_against_the_elements_eV": {"In": -0.39, "As": -0.39, "Hf": 0.0}, "cells": [{"contact_face": "(10-11)", "contact_strains_percent": [-0.1, -4.4], "area_angstrom2": 105.5, "formula": "As54Hf70In49", "electron_barrier_eV": -0.36, "hole_barrier_eV": 0.61, "interface_energy_J_per_m2": -0.45, "depth_of_the_deepest_atom_whose_bonding_differs_from_the_bulks_angstrom": 4.3, "k_mesh": [4, 2, 1], "largest_force_eV_per_angstrom": 0.102, "relaxation_settled": true, "thickest_mixed_layer_angstrom": 3.1, "contact_atoms": 70, "contact_atoms_over_3.6_angstrom_from_the_semiconductors": 29, "structure_from_the_learned_potential": {"lattice_angstrom": [[4.319, 6.108, 0.0], [-12.957, 6.108, 0.0], [6.598, -1.096, 41.164]], "species": ["Hf", "Hf", "Hf", "Hf", "Hf", "Hf", "Hf", "Hf", "Hf", "Hf", "Hf", "Hf", "As", "As", "As", "Hf", "As", "Hf", "Hf", "Hf", "As", "Hf", "Hf", "Hf", "Hf", "Hf", "Hf", "As", "As", "In", "Hf", "As", "In", "As", "In", "In", "In", "In", "As", "As", "In", "As", "In", "In", "As", "In", "As", "In", "As", "In", "As", "In", "As", "In", "As", "In", "As", "In", "As", "In", "As", "In", "As", "In", "As", "In", "As", "In", "As", "In", "As", "In", "As", "In", "As", "In", "As", "In", "As", "In", "As", "In", "As", "In", "As", "In", "As", "In", "As", "In", "As", "In", "As", "As", "In", "In", "As", "In", "As", "As", "In", "In", "In", "As", "In", "As", "As", "As", "In", "As", "In", "In", "As", "As", "In", "In", "In", "In", "In", "In", "Hf", "As", "As", "Hf", "As", "Hf", "Hf", "Hf", "Hf", "As", "Hf", "Hf", "Hf", "As", "Hf", "Hf", "As", "Hf", "Hf", "Hf", "Hf", "Hf", "Hf", "Hf", "Hf", "Hf", "Hf", "Hf", "Hf", "Hf", "Hf", "Hf", "Hf", "Hf", "Hf", "Hf", "Hf", "Hf", "Hf", "Hf", "Hf", "Hf", "Hf", "Hf", "Hf", "Hf", "Hf", "Hf", "Hf", "Hf", "Hf", "Hf", "Hf"], "cartesian_positions_angstrom": [[0.401, 2.249, -15.488], [-6.94, 8.446, -15.545], [-6.15, 5.31, -15.407], [-1.123, 8.392, -15.11], [-2.466, 1.396, -15.376], [-0.456, 5.362, -15.115], [-7.671, 11.446, -15.133], [-9.104, 4.567, -15.244], [-9.782, 7.516, -15.231], [-4.049, 7.736, -15.123], [2.463, 4.45, -14.986], [-3.278, 4.365, -14.799], [-8.556, 9.294, -13.346], [-7.483, 3.719, -13.255], [-4.658, 6.264, -13.098], [-7.642, 6.64, -13.113], [-10.328, 5.765, -12.934], [-1.119, 2.977, -12.915], [0.713, 7.417, -12.894], [-5.873, 9.161, -12.702], [1.012, 4.787, -12.551], [-11.027, 8.276, -12.564], [3.636, 5.883, -12.277], [-2.022, 5.648, -12.222], [-5.187, 3.949, -12.003], [-3.408, 7.995, -11.196], [-8.58, 4.907, -10.912], [-0.73, 7.622, -10.681], [0.038, 1.798, -10.666], [-6.263, 6.794, -10.496], [-2.591, 2.692, -10.248], [-3.668, 5.201, -9.961], [-0.17, 4.565, -9.942], [-8.954, 10.637, -9.878], [-9.992, 8.134, -9.774], [-6.387, 9.732, -9.421], [-6.656, 3.755, -9.063], [-8.682, 5.76, -7.764], [-2.14, 1.701, -7.722], [-6.584, 7.648, -7.639], [4.211, 6.052, -7.635], [-2.066, 7.694, -7.538], [0.166, 6.128, -7.544], [-4.292, 6.268, -7.432], [-10.768, 7.41, -7.396], [-6.478, 9.162, -5.399], [-8.638, 4.581, -5.399], [-6.478, 3.054, -5.399], [-4.319, 4.581, -5.399], [-10.797, 9.162, -5.399], [-8.638, 10.689, -5.399], [-2.16, 3.054, -5.399], [0.0, 4.581, -5.399], [-8.638, 6.108, -3.239], [-6.478, 7.635, -3.239], [-4.319, 6.108, -3.239], [-2.16, 7.635, -3.239], [-12.957, 6.108, -3.239], [-10.797, 7.635, -3.239], [0.0, 6.108, -3.239], [-2.16, 1.527, -3.239], [-6.478, 9.162, -1.08], [-8.638, 4.581, -1.08], [-6.478, 3.054, -1.08], [-4.319, 4.581, -1.08], [2.16, 3.054, -1.08], [-8.638, 10.689, -1.08], [-2.16, 3.054, -1.08], [0.0, 4.581, -1.08], [-8.638, 6.108, 1.08], [-6.478, 7.635, 1.08], [-4.319, 6.108, 1.08], [-2.16, 7.635, 1.08], [-12.957, 6.108, 1.08], [-10.797, 7.635, 1.08], [0.0, 6.108, 1.08], [-2.16, 1.527, 1.08], [-6.478, 9.162, 3.239], [-8.638, 4.581, 3.239], [-6.478, 3.054, 3.239], [-4.319, 4.581, 3.239], [-10.797, 9.162, 3.239], [-8.638, 10.689, 3.239], [-2.16, 3.054, 3.239], [0.0, 4.581, 3.239], [-8.638, 6.108, 5.399], [-6.478, 7.635, 5.399], [-4.319, 6.108, 5.399], [-2.16, 7.635, 5.399], [-12.957, 6.108, 5.399], [-10.797, 7.635, 5.399], [0.0, 6.108, 5.399], [-2.16, 1.527, 5.399], [0.049, 4.564, 7.468], [-2.152, 3.134, 7.448], [-10.708, 9.213, 7.488], [-4.35, 4.55, 7.511], [-2.226, 9.172, 7.578], [-8.548, 10.704, 7.592], [-8.712, 4.546, 7.652], [-6.48, 9.014, 7.69], [-0.06, 6.351, 9.343], [0.088, 0.214, 9.571], [-2.126, 1.616, 9.595], [-4.422, 6.033, 9.655], [-10.616, 7.67, 9.641], [-2.273, 7.664, 9.829], [-6.598, 7.457, 9.943], [-8.705, 5.806, 10.018], [0.174, 4.829, 11.436], [-2.099, 3.403, 11.496], [-10.551, 9.47, 11.513], [-4.476, 4.436, 11.783], [-8.596, 11.32, 12.004], [-1.413, 8.1, 12.372], [-5.704, 10.723, 12.524], [-6.246, 7.915, 12.646], [2.63, 6.488, 13.626], [-3.946, 6.267, 13.637], [-8.727, 6.857, 13.763], [-0.192, 5.18, 13.966], [1.946, 3.11, 14.194], [-1.938, 3.134, 14.231], [-8.287, 9.896, 14.276], [-3.2, 9.664, 14.922], [-1.485, 7.711, 15.432], [-6.367, 5.75, 15.657], [0.03, 2.532, 15.971], [-9.672, 4.659, 15.995], [-12.122, 5.856, 16.136], [-3.098, 4.778, 16.161], [-2.962, 1.531, 16.199], [2.451, 4.86, 16.216], [-6.971, 8.464, 16.223], [-9.863, 7.819, 16.287], [-4.274, 7.664, 16.311], [-0.358, 5.366, 16.567], [-7.113, 3.709, 17.897], [-8.408, 9.92, 18.128], [-7.776, 6.689, 18.258], [-2.026, 6.809, 18.29], [-0.637, 0.734, 18.339], [-1.352, 3.642, 18.473], [-4.927, 5.8, 18.576], [-4.209, 2.872, 18.619], [1.646, 2.954, 18.7], [-10.636, 5.948, 18.692], [-5.595, 9.048, 18.701], [0.915, 5.977, 18.889], [-8.618, 4.924, 20.774], [-9.309, 7.979, 20.75], [2.95, 4.913, 20.871], [-2.17, 1.892, 20.865], [-2.903, 4.908, 20.777], [-3.61, 7.959, 20.724], [-7.167, 10.186, 21.108], [-12.205, 7.172, 21.164], [0.047, 4.061, 21.201], [-0.748, 7.128, 21.162], [-5.79, 4.051, 21.008], [-6.46, 7.135, 21.144], [-10.238, 6.092, 23.217], [2.055, 3.0, 23.425], [1.309, 6.108, 23.269], [-3.82, 3.094, 23.256], [-4.471, 6.056, 23.211], [-5.193, 9.212, 23.33], [-8.777, 11.388, 23.79], [-0.841, 2.188, 23.623], [-1.581, 5.249, 23.555], [-2.364, 8.342, 23.541], [-7.3, 5.229, 23.569], [-8.031, 8.344, 23.604]]}, "structure_relaxed_in_r2scan": {"lattice_angstrom": [[4.319, 6.108, 0.0], [-12.957, 6.108, 0.0], [6.595, -1.096, 41.171]], "species": ["Hf", "Hf", "Hf", "Hf", "Hf", "Hf", "Hf", "Hf", "Hf", "Hf", "Hf", "Hf", "As", "As", "As", "Hf", "As", "Hf", "Hf", "Hf", "As", "Hf", "Hf", "Hf", "Hf", "Hf", "Hf", "As", "As", "In", "Hf", "As", "In", "As", "In", "In", "In", "In", "As", "As", "In", "As", "In", "In", "As", "In", "As", "In", "As", "In", "As", "In", "As", "In", "As", "In", "As", "In", "As", "In", "As", "In", "As", "In", "As", "In", "As", "In", "As", "In", "As", "In", "As", "In", "As", "In", "As", "In", "As", "In", "As", "In", "As", "In", "As", "In", "As", "In", "As", "In", "As", "In", "As", "As", "In", "In", "As", "In", "As", "As", "In", "In", "In", "As", "In", "As", "As", "As", "In", "As", "In", "In", "As", "As", "In", "In", "In", "In", "In", "In", "Hf", "As", "As", "Hf", "As", "Hf", "Hf", "Hf", "Hf", "As", "Hf", "Hf", "Hf", "As", "Hf", "Hf", "As", "Hf", "Hf", "Hf", "Hf", "Hf", "Hf", "Hf", "Hf", "Hf", "Hf", "Hf", "Hf", "Hf", "Hf", "Hf", "Hf", "Hf", "Hf", "Hf", "Hf", "Hf", "Hf", "Hf", "Hf", "Hf", "Hf", "Hf", "Hf", "Hf", "Hf", "Hf", "Hf", "Hf", "Hf", "Hf", "Hf"], "cartesian_positions_angstrom": [[0.401, 2.248, -15.536], [-6.961, 8.438, -15.56], [-6.173, 5.307, -15.392], [-1.141, 8.389, -15.103], [-2.514, 1.382, -15.436], [-0.432, 5.339, -15.166], [-7.661, 11.47, -15.106], [-9.13, 4.576, -15.268], [-9.778, 7.487, -15.267], [-4.064, 7.745, -15.157], [2.465, 4.447, -15.043], [-3.268, 4.375, -14.819], [-8.561, 9.305, -13.345], [-7.485, 3.752, -13.256], [-4.702, 6.302, -13.113], [-7.662, 6.677, -13.058], [-10.308, 5.775, -12.908], [-1.12, 3.007, -12.963], [0.723, 7.446, -12.948], [-5.885, 9.189, -12.726], [0.97, 4.807, -12.572], [-11.075, 8.322, -12.613], [3.562, 5.835, -12.301], [-1.971, 5.683, -12.258], [-5.13, 3.917, -12.057], [-3.404, 7.976, -11.254], [-8.551, 4.889, -10.829], [-0.684, 7.614, -10.686], [-0.009, 1.774, -10.737], [-6.244, 6.731, -10.471], [-2.572, 2.702, -10.233], [-3.672, 5.25, -9.983], [-0.179, 4.585, -9.953], [-8.982, 10.6, -9.89], [-10.009, 8.076, -9.822], [-6.426, 9.694, -9.466], [-6.638, 3.687, -9.092], [-8.677, 5.755, -7.792], [-2.134, 1.7, -7.704], [-6.598, 7.654, -7.598], [4.202, 6.032, -7.664], [-2.043, 7.68, -7.51], [0.168, 6.121, -7.546], [-4.296, 6.286, -7.446], [-10.786, 7.412, -7.403], [-6.478, 9.162, -5.399], [-8.638, 4.581, -5.399], [-6.478, 3.054, -5.399], [-4.319, 4.581, -5.399], [-10.797, 9.162, -5.399], [-8.638, 10.689, -5.399], [-2.16, 3.054, -5.399], [0.0, 4.581, -5.399], [-8.638, 6.108, -3.239], [-6.478, 7.635, -3.239], [-4.319, 6.108, -3.239], [-2.16, 7.635, -3.239], [-12.957, 6.108, -3.239], [-10.797, 7.635, -3.239], [0.0, 6.108, -3.239], [-2.16, 1.527, -3.239], [-6.478, 9.162, -1.08], [-8.638, 4.581, -1.08], [-6.478, 3.054, -1.08], [-4.319, 4.581, -1.08], [2.16, 3.054, -1.08], [-8.638, 10.689, -1.08], [-2.16, 3.054, -1.08], [0.0, 4.581, -1.08], [-8.638, 6.108, 1.08], [-6.478, 7.635, 1.08], [-4.319, 6.108, 1.08], [-2.16, 7.635, 1.08], [-12.957, 6.108, 1.08], [-10.797, 7.635, 1.08], [0.0, 6.108, 1.08], [-2.16, 1.527, 1.08], [-6.478, 9.162, 3.239], [-8.638, 4.581, 3.239], [-6.478, 3.054, 3.239], [-4.319, 4.581, 3.239], [-10.797, 9.162, 3.239], [-8.638, 10.689, 3.239], [-2.16, 3.054, 3.239], [0.0, 4.581, 3.239], [-8.638, 6.108, 5.399], [-6.478, 7.635, 5.399], [-4.319, 6.108, 5.399], [-2.16, 7.635, 5.399], [-12.957, 6.108, 5.399], [-10.797, 7.635, 5.399], [0.0, 6.108, 5.399], [-2.16, 1.527, 5.399], [0.052, 4.577, 7.47], [-2.152, 3.144, 7.46], [-10.706, 9.207, 7.521], [-4.36, 4.552, 7.493], [-2.242, 9.174, 7.58], [-8.553, 10.721, 7.589], [-8.727, 4.554, 7.608], [-6.489, 9.017, 7.702], [-0.085, 6.384, 9.34], [0.071, 0.242, 9.588], [-2.138, 1.645, 9.602], [-4.421, 6.043, 9.65], [-10.614, 7.676, 9.661], [-2.293, 7.698, 9.809], [-6.63, 7.442, 9.912], [-8.727, 5.739, 10.041], [0.213, 4.872, 11.427], [-2.077, 3.451, 11.515], [-10.514, 9.485, 11.553], [-4.474, 4.456, 11.758], [-8.559, 11.337, 12.012], [-1.445, 8.141, 12.399], [-5.658, 10.698, 12.519], [-6.276, 7.889, 12.614], [2.672, 6.422, 13.718], [-3.994, 6.257, 13.675], [-8.735, 6.814, 13.815], [-0.181, 5.168, 13.969], [1.973, 3.065, 14.23], [-1.939, 3.119, 14.214], [-8.32, 9.871, 14.311], [-3.208, 9.676, 14.934], [-1.513, 7.686, 15.403], [-6.335, 5.743, 15.711], [0.04, 2.469, 15.953], [-9.729, 4.645, 15.96], [-12.158, 5.831, 16.161], [-3.061, 4.835, 16.131], [-2.988, 1.516, 16.179], [2.401, 4.834, 16.285], [-6.98, 8.429, 16.21], [-9.859, 7.787, 16.339], [-4.254, 7.668, 16.377], [-0.355, 5.366, 16.57], [-7.116, 3.693, 17.923], [-8.381, 9.908, 18.123], [-7.739, 6.708, 18.334], [-1.999, 6.789, 18.306], [-0.608, 0.722, 18.411], [-1.336, 3.653, 18.492], [-4.906, 5.804, 18.668], [-4.208, 2.856, 18.631], [1.637, 2.953, 18.741], [-10.592, 5.916, 18.727], [-5.578, 9.072, 18.75], [0.935, 5.986, 18.921], [-8.594, 4.917, 20.77], [-9.314, 7.978, 20.76], [2.943, 4.925, 20.879], [-2.174, 1.907, 20.873], [-2.891, 4.886, 20.779], [-3.614, 7.94, 20.698], [-7.164, 10.181, 21.097], [-12.197, 7.189, 21.191], [0.062, 4.049, 21.196], [-0.721, 7.14, 21.192], [-5.788, 4.003, 21.013], [-6.451, 7.12, 21.168], [-10.237, 6.102, 23.139], [2.058, 3.017, 23.421], [1.303, 6.121, 23.259], [-3.812, 3.085, 23.232], [-4.466, 6.051, 23.178], [-5.202, 9.228, 23.305], [-8.775, 11.384, 23.774], [-0.818, 2.2, 23.624], [-1.571, 5.229, 23.541], [-2.382, 8.324, 23.499], [-7.303, 5.217, 23.585], [-8.028, 8.362, 23.614]]}}, {"contact_face": "(0001)", "contact_strains_percent": [3.9, -4.5], "area_angstrom2": 105.5, "formula": "As55Hf80In50", "electron_barrier_eV": -0.48, "hole_barrier_eV": 0.73, "interface_energy_J_per_m2": -0.24, "k_mesh": [4, 2, 1], "largest_force_eV_per_angstrom": 0.153, "relaxation_settled": false, "thickest_mixed_layer_angstrom": 3.1, "contact_atoms": 80, "contact_atoms_over_3.6_angstrom_from_the_semiconductors": 44, "structure_from_the_learned_potential": {"lattice_angstrom": [[0.0, 6.108, 0.0], [-17.276, 0.0, 0.0], [-4.787, 2.793, 44.125]], "species": ["Hf", "Hf", "Hf", "Hf", "Hf", "Hf", "Hf", "Hf", "Hf", "Hf", "Hf", "Hf", "As", "As", "Hf", "As", "As", "Hf", "Hf", "Hf", "Hf", "In", "Hf", "Hf", "As", "Hf", "As", "In", "As", "In", "As", "In", "In", "As", "As", "In", "In", "In", "As", "As", "In", "As", "In", "As", "As", "As", "In", "In", "In", "In", "As", "In", "As", "In", "As", "In", "As", "In", "As", "In", "As", "In", "As", "In", "As", "In", "As", "In", "As", "In", "As", "In", "As", "In", "As", "In", "As", "In", "As", "In", "As", "In", "As", "In", "As", "In", "As", "In", "As", "In", "As", "In", "As", "In", "As", "In", "As", "In", "In", "In", "As", "As", "As", "As", "In", "As", "In", "In", "As", "In", "As", "In", "As", "In", "In", "In", "Hf", "In", "In", "As", "Hf", "As", "As", "As", "As", "Hf", "Hf", "Hf", "Hf", "Hf", "Hf", "Hf", "Hf", "Hf", "As", "Hf", "As", "Hf", "Hf", "Hf", "Hf", "Hf", "Hf", "Hf", "Hf", "Hf", "Hf", "Hf", "Hf", "Hf", "Hf", "Hf", "Hf", "Hf", "Hf", "Hf", "Hf", "Hf", "Hf", "Hf", "Hf", "Hf", "Hf", "Hf", "Hf", "Hf", "Hf", "Hf", "Hf", "Hf", "Hf", "Hf", "Hf", "Hf", "Hf", "Hf", "Hf", "Hf", "Hf", "Hf", "Hf", "Hf", "Hf", "Hf", "Hf"], "cartesian_positions_angstrom": [[-9.475, 3.693, -17.213], [-0.556, 1.044, -16.907], [-15.087, 5.546, -16.845], [-3.518, 2.648, -16.865], [-14.993, 2.488, -16.745], [-6.42, 5.401, -16.89], [-3.313, 5.687, -16.803], [-0.689, 4.075, -16.61], [-9.202, 0.525, -16.69], [-12.289, 4.003, -16.684], [-6.805, 2.364, -16.7], [-12.221, 1.006, -16.509], [-4.958, 1.039, -15.094], [-8.082, 4.351, -14.944], [-10.024, 2.326, -14.671], [-2.689, 4.11, -14.596], [-13.498, 5.426, -14.583], [-16.006, 0.931, -14.341], [-2.01, 1.471, -14.31], [-10.695, 5.462, -14.254], [-5.377, 3.816, -14.244], [-16.193, 3.917, -14.194], [-13.172, 2.66, -13.986], [-7.39, 0.646, -13.883], [-11.138, 3.5, -12.515], [-8.456, 3.757, -12.22], [-6.171, 2.337, -12.118], [-0.216, 5.875, -12.077], [-14.733, 1.599, -12.015], [-4.857, 5.868, -12.015], [-2.54, 1.268, -11.793], [-9.641, 0.897, -11.803], [-12.519, 0.035, -11.698], [-0.017, 4.508, -9.832], [-8.562, 4.775, -9.796], [-15.068, 3.048, -9.781], [-2.229, 3.005, -9.768], [-10.631, 3.036, -9.692], [-4.302, 4.66, -9.676], [-12.873, 4.533, -9.638], [-6.414, 3.155, -9.542], [-15.142, 1.53, -7.607], [-0.004, 6.058, -7.609], [-2.122, 1.544, -7.572], [-10.814, 1.518, -7.557], [-6.466, 1.491, -7.545], [-12.998, 6.107, -7.531], [-4.252, 0.022, -7.513], [-8.653, 0.048, -7.487], [-10.797, 3.054, -5.399], [-12.957, 4.581, -5.399], [-6.478, 3.054, -5.399], [-8.638, 4.581, -5.399], [-2.16, 3.054, -5.399], [-4.319, 4.581, -5.399], [-15.116, 3.054, -5.399], [0.0, 4.581, -5.399], [-8.638, 0.0, -3.239], [-10.797, 1.527, -3.239], [-4.319, 0.0, -3.239], [-6.478, 1.527, -3.239], [0.0, 0.0, -3.239], [-2.16, 1.527, -3.239], [-12.957, 0.0, -3.239], [-15.116, 1.527, -3.239], [-6.478, 3.054, -1.08], [-8.638, 4.581, -1.08], [-2.16, 3.054, -1.08], [-4.319, 4.581, -1.08], [-15.116, 3.054, -1.08], [0.0, 4.581, -1.08], [-10.797, 3.054, -1.08], [-12.957, 4.581, -1.08], [-4.319, 0.0, 1.08], [-6.478, 1.527, 1.08], [0.0, 0.0, 1.08], [-2.16, 1.527, 1.08], [-12.957, 0.0, 1.08], [-15.116, 1.527, 1.08], [-8.638, 0.0, 1.08], [-10.797, 1.527, 1.08], [-2.16, 3.054, 3.239], [-4.319, 4.581, 3.239], [-15.116, 3.054, 3.239], [0.0, 4.581, 3.239], [-10.797, 3.054, 3.239], [-12.957, 4.581, 3.239], [-6.478, 3.054, 3.239], [-8.638, 4.581, 3.239], [0.0, 0.0, 5.399], [-2.16, 1.527, 5.399], [-12.957, 0.0, 5.399], [-15.116, 1.527, 5.399], [-8.638, 0.0, 5.399], [-10.797, 1.527, 5.399], [-4.319, 0.0, 5.399], [-6.478, 1.527, 5.399], [-2.208, 3.102, 7.493], [-15.08, 3.117, 7.5], [-10.785, 3.037, 7.534], [-12.896, 4.607, 7.574], [-8.575, 4.492, 7.544], [-0.021, 4.577, 7.556], [-4.408, 4.554, 7.572], [-6.464, 2.911, 7.672], [-15.041, 1.436, 9.529], [-8.708, 6.015, 9.618], [-0.1, 0.119, 9.579], [-2.424, 1.489, 9.552], [-12.769, 6.088, 9.748], [-10.652, 1.687, 9.804], [-4.529, 5.854, 9.826], [-6.745, 1.851, 10.321], [-2.964, 2.604, 11.882], [-6.08, 4.017, 11.958], [-15.016, 2.644, 11.832], [-8.899, 1.769, 12.032], [-12.225, 4.932, 12.281], [-0.22, 5.466, 12.23], [-9.112, 5.159, 12.485], [-5.285, 0.827, 12.49], [-11.515, 2.129, 12.548], [-3.072, 5.189, 12.701], [-0.371, 2.288, 12.849], [-14.589, 6.216, 13.108], [-2.221, 0.914, 14.47], [-10.459, 3.658, 14.514], [-15.845, 4.12, 14.367], [-7.307, 5.56, 14.481], [-4.53, 3.635, 14.516], [-10.514, 0.559, 14.523], [-13.406, 2.307, 14.41], [-16.326, 1.095, 14.853], [-1.49, 3.915, 14.767], [-8.131, 2.164, 14.726], [-13.173, 5.352, 15.164], [-4.874, 0.781, 15.126], [-8.574, 3.904, 16.989], [-5.987, 2.311, 17.057], [-0.297, 2.304, 17.246], [-11.819, 2.001, 16.976], [-0.227, 5.37, 17.074], [-8.757, 0.748, 17.096], [-14.744, 0.612, 17.368], [-14.667, 3.586, 17.118], [-5.857, 5.283, 17.215], [-3.078, 3.812, 17.271], [-3.081, 0.746, 17.289], [-11.295, 5.064, 17.234], [-9.842, 5.347, 19.694], [-9.953, 2.312, 19.54], [-12.778, 0.652, 19.682], [-15.692, 5.209, 19.769], [-12.828, 3.693, 19.673], [-15.681, 2.186, 19.799], [-1.251, 0.715, 19.749], [-4.124, 5.317, 19.74], [-1.286, 3.772, 19.806], [-4.178, 2.264, 19.678], [-7.015, 0.757, 19.651], [-7.019, 3.782, 19.65], [-11.701, 5.257, 22.173], [-11.682, 2.222, 22.145], [-14.563, 0.643, 22.319], [-0.196, 5.281, 22.267], [-14.562, 3.702, 22.278], [-0.176, 2.23, 22.315], [-3.084, 0.742, 22.234], [-5.951, 5.339, 22.196], [-3.086, 3.787, 22.269], [-5.958, 2.27, 22.183], [-8.806, 0.744, 22.16], [-8.821, 3.788, 22.125], [-9.879, 5.296, 24.65], [-9.775, 2.266, 24.612], [-12.54, 0.717, 24.68], [-15.834, 5.14, 24.832], [-12.726, 3.757, 24.794], [-15.71, 2.152, 24.897], [-1.387, 0.681, 24.789], [-4.215, 5.337, 24.814], [-1.331, 3.722, 24.886], [-4.249, 2.25, 24.76], [-7.038, 0.76, 24.833], [-7.086, 3.84, 24.696]]}, "structure_relaxed_in_r2scan": {"lattice_angstrom": [[0.0, 6.108, 0.0], [-17.276, 0.0, 0.0], [-4.681, 2.609, 44.218]], "species": ["Hf", "Hf", "Hf", "Hf", "Hf", "Hf", "Hf", "Hf", "Hf", "Hf", "Hf", "Hf", "As", "As", "Hf", "As", "As", "Hf", "Hf", "Hf", "Hf", "In", "Hf", "Hf", "As", "Hf", "As", "In", "As", "In", "As", "In", "In", "As", "As", "In", "In", "In", "As", "As", "In", "As", "In", "As", "As", "As", "In", "In", "In", "In", "As", "In", "As", "In", "As", "In", "As", "In", "As", "In", "As", "In", "As", "In", "As", "In", "As", "In", "As", "In", "As", "In", "As", "In", "As", "In", "As", "In", "As", "In", "As", "In", "As", "In", "As", "In", "As", "In", "As", "In", "As", "In", "As", "In", "As", "In", "As", "In", "In", "In", "As", "As", "As", "As", "In", "As", "In", "In", "As", "In", "As", "In", "As", "In", "In", "In", "Hf", "In", "In", "As", "Hf", "As", "As", "As", "As", "Hf", "Hf", "Hf", "Hf", "Hf", "Hf", "Hf", "Hf", "Hf", "As", "Hf", "As", "Hf", "Hf", "Hf", "Hf", "Hf", "Hf", "Hf", "Hf", "Hf", "Hf", "Hf", "Hf", "Hf", "Hf", "Hf", "Hf", "Hf", "Hf", "Hf", "Hf", "Hf", "Hf", "Hf", "Hf", "Hf", "Hf", "Hf", "Hf", "Hf", "Hf", "Hf", "Hf", "Hf", "Hf", "Hf", "Hf", "Hf", "Hf", "Hf", "Hf", "Hf", "Hf", "Hf", "Hf", "Hf", "Hf", "Hf", "Hf"], "cartesian_positions_angstrom": [[-9.585, 3.816, -17.197], [-0.622, 0.982, -16.918], [-15.187, 5.5, -16.886], [-3.52, 2.516, -16.832], [-15.112, 2.478, -16.816], [-6.631, 5.459, -16.951], [-3.452, 5.584, -16.829], [-0.79, 4.032, -16.786], [-9.36, 0.662, -16.754], [-12.393, 4.058, -16.741], [-6.966, 2.443, -16.667], [-12.358, 1.076, -16.576], [-5.139, 0.974, -15.182], [-8.196, 4.426, -14.911], [-10.166, 2.409, -14.677], [-2.736, 4.129, -14.647], [-13.537, 5.521, -14.668], [-15.949, 0.855, -14.327], [-1.778, 1.661, -14.238], [-10.83, 5.589, -14.279], [-5.456, 3.881, -14.274], [-16.467, 3.811, -14.203], [-13.289, 2.823, -14.059], [-7.577, 0.766, -13.903], [-11.177, 3.583, -12.537], [-8.505, 3.805, -12.193], [-6.182, 2.391, -12.145], [-0.203, 5.938, -12.056], [-14.716, 1.607, -12.001], [-4.926, 5.901, -12.08], [-2.583, 1.252, -11.805], [-9.684, 0.942, -11.804], [-12.506, 0.121, -11.639], [-0.032, 4.529, -9.819], [-8.589, 4.79, -9.773], [-15.06, 3.083, -9.811], [-2.252, 3.014, -9.819], [-10.606, 2.942, -9.743], [-4.318, 4.689, -9.716], [-12.834, 4.512, -9.614], [-6.425, 3.182, -9.574], [-15.136, 1.545, -7.612], [-0.003, 6.073, -7.615], [-2.127, 1.562, -7.581], [-10.817, 1.519, -7.522], [-6.463, 1.508, -7.554], [-12.994, 6.103, -7.549], [-4.255, 0.024, -7.541], [-8.655, 0.056, -7.489], [-10.797, 3.054, -5.399], [-12.957, 4.581, -5.399], [-6.478, 3.054, -5.399], [-8.638, 4.581, -5.399], [-2.16, 3.054, -5.399], [-4.319, 4.581, -5.399], [-15.116, 3.054, -5.399], [0.0, 4.581, -5.399], [-8.638, 0.0, -3.239], [-10.797, 1.527, -3.239], [-4.319, 0.0, -3.239], [-6.478, 1.527, -3.239], [0.0, 0.0, -3.239], [-2.16, 1.527, -3.239], [-12.957, 0.0, -3.239], [-15.116, 1.527, -3.239], [-6.478, 3.054, -1.08], [-8.638, 4.581, -1.08], [-2.16, 3.054, -1.08], [-4.319, 4.581, -1.08], [-15.116, 3.054, -1.08], [0.0, 4.581, -1.08], [-10.797, 3.054, -1.08], [-12.957, 4.581, -1.08], [-4.319, 0.0, 1.08], [-6.478, 1.527, 1.08], [0.0, 0.0, 1.08], [-2.16, 1.527, 1.08], [-12.957, 0.0, 1.08], [-15.116, 1.527, 1.08], [-8.638, 0.0, 1.08], [-10.797, 1.527, 1.08], [-2.16, 3.054, 3.239], [-4.319, 4.581, 3.239], [-15.116, 3.054, 3.239], [0.0, 4.581, 3.239], [-10.797, 3.054, 3.239], [-12.957, 4.581, 3.239], [-6.478, 3.054, 3.239], [-8.638, 4.581, 3.239], [0.0, 0.0, 5.399], [-2.16, 1.527, 5.399], [-12.957, 0.0, 5.399], [-15.116, 1.527, 5.399], [-8.638, 0.0, 5.399], [-10.797, 1.527, 5.399], [-4.319, 0.0, 5.399], [-6.478, 1.527, 5.399], [-2.188, 3.106, 7.519], [-15.086, 3.082, 7.562], [-10.746, 3.059, 7.525], [-12.898, 4.581, 7.523], [-8.551, 4.53, 7.531], [-0.004, 4.589, 7.555], [-4.402, 4.555, 7.568], [-6.464, 2.911, 7.704], [-15.021, 1.409, 9.592], [-8.764, 5.991, 9.652], [-0.073, 0.032, 9.706], [-2.368, 1.474, 9.543], [-12.722, 6.08, 9.696], [-10.668, 1.746, 9.785], [-4.472, 5.88, 9.844], [-6.77, 1.876, 10.344], [-3.023, 2.516, 11.899], [-6.138, 3.968, 11.983], [-14.831, 2.375, 12.023], [-8.976, 1.654, 12.049], [-12.004, 4.906, 12.145], [-0.292, 5.19, 12.28], [-9.076, 4.98, 12.48], [-5.355, 0.747, 12.509], [-11.675, 1.881, 12.616], [-3.174, 5.111, 12.673], [-0.384, 2.141, 12.794], [-14.748, 5.66, 12.842], [-2.21, 0.85, 14.42], [-10.532, 3.423, 14.503], [-15.964, 3.669, 14.507], [-7.335, 5.424, 14.518], [-4.597, 3.551, 14.523], [-10.521, 0.312, 14.534], [-13.459, 1.892, 14.683], [-16.336, 0.622, 14.764], [-1.583, 3.859, 14.772], [-8.188, 1.993, 14.76], [-13.269, 4.999, 14.913], [-4.893, 0.611, 15.124], [-8.784, 3.692, 17.078], [-6.08, 2.097, 17.046], [-0.281, 2.063, 17.225], [-11.797, 2.006, 17.174], [-0.245, 5.122, 17.204], [-8.831, 0.56, 17.133], [-14.626, 0.458, 17.256], [-14.595, 3.497, 17.232], [-5.914, 5.085, 17.234], [-3.123, 3.551, 17.284], [-3.077, 0.483, 17.251], [-11.692, 5.048, 17.3], [-9.836, 5.12, 19.644], [-9.894, 2.078, 19.592], [-12.782, 0.505, 19.751], [-15.682, 5.058, 19.76], [-12.799, 3.554, 19.754], [-15.682, 2.006, 19.766], [-1.257, 0.514, 19.73], [-4.1, 5.087, 19.718], [-1.264, 3.55, 19.807], [-4.22, 2.023, 19.624], [-7.008, 0.536, 19.641], [-7.01, 3.552, 19.616], [-11.743, 5.077, 22.29], [-11.733, 2.047, 22.244], [-14.641, 0.479, 22.337], [-0.263, 5.081, 22.351], [-14.628, 3.539, 22.366], [-0.244, 2.041, 22.385], [-3.145, 0.527, 22.252], [-6.022, 5.106, 22.241], [-3.129, 3.562, 22.298], [-6.027, 2.05, 22.238], [-8.875, 0.533, 22.248], [-8.872, 3.594, 22.233], [-9.888, 5.118, 24.723], [-9.83, 2.08, 24.672], [-12.628, 0.525, 24.732], [-15.809, 5.014, 24.884], [-12.728, 3.575, 24.821], [-15.745, 2.01, 24.893], [-1.422, 0.488, 24.812], [-4.209, 5.12, 24.838], [-1.358, 3.54, 24.948], [-4.237, 2.035, 24.809], [-7.052, 0.527, 24.796], [-7.071, 3.604, 24.783]]}}], "notes_on_the_results": {"notes": ["in cells 1 and 2 the two interfaces together are rich in the semiconductor's anions, as the search could choose among a face's endings and add atoms; a real contact with fewer to draw on could have another barrier", "the relaxation of cell 2 stopped before it had settled, so those values aren't a fully relaxed interface's", "at electron barriers under 0.11 eV the Fermi level is inside r²SCAN's own conduction band, whose electrons may hold the barrier up", "in all of its cells the two crystals have mixed, so the interface isn't abrupt: the barrier there is that of the mixed layer found, and not of the contact's own crystal and face, and the interface energy includes the heat of that reaction, as far as this thin cell and short search let it go", "the search could add or remove atoms at the chemical potentials given, as if from a reservoir, and the interface energy includes what that gained; had the two crystals been their only source, with pure elements left over, the same cells would give −0.20 J/m², or less if those elements reacted in turn"]}, "run_times": ["structure search with the learned potential PET-MAD, 2 runs (173 to 185 atoms): 843 to 1,144 s each on 16 vCPUs (AMD EPYC).", "r²SCAN relaxation in our DFT code, 2 runs (173 to 185 atoms): 502 to 1,534 s each on 60 vCPUs (AMD EPYC).", "r²SCAN single point in our DFT code (173 atoms): 900 s on 60 vCPUs (AMD EPYC).", "r²SCAN single point in our DFT code (185 atoms): 235 s on 60 vCPUs (AMD EPYC)."]}